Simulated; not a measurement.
{"formula": "In5Sn4Bi", "space_group": "P4/mmm", "property": "electric field gradients and quadrupole couplings", "method": {"name": "r²SCAN", "program": "dft", "known_error": "In our tests on 74 crystals, 83 quadrupole couplings of various elements lay typically 10% from the measured ones, and within 25% four times in five, though small ones can be far off."}, "notes": ["The gradients are for atoms at rest. Vzz is the tensor's principal value of largest size. A coupling is the size of eQVzz/h, for the isotope's tabulated quadrupole moment Q (Stone, IAEA, INDC(NDS)-0833, 2021, and for Bi arXiv:2503.19488). A site's number counts its element's sites in the structure's order. The gradients are calculated with harder PAW data than usual, which can change the gradients at elements other than Bi by about a tenth.", "Spin–orbit coupling is left out, which can move the gradients at and beside In, Sn and Bi. In our tests it moved some heavy elements' by next to nothing, and Bi's in Bi₂Se₃ by over half.", "The remaining notes are on the crystal's structure and ground state.", "r²SCAN puts grey tin, the reference for Sn, about 0.1 eV per atom too far below white tin, the metal (against the real difference in Mehl et al., arXiv:2010.07168). So a metal's formation energy can be about 0.1 eV too high for each Sn atom, as our fit to measured intermetallics also finds, with a wide scatter. That changes its energy above the hull only where elemental Sn is a competing phase."], "values": {"sites": {"In1": {"Vzz_1e21_V_per_m2": -2.91, "asymmetry": 0.0, "isotope": "115In", "quadrupole_coupling_size_MHz": 54.3, "highest_NQR_line_MHz": 9.04}, "In2": {"Vzz_1e21_V_per_m2": -3.74, "asymmetry": 0.0, "isotope": "115In", "quadrupole_coupling_size_MHz": 69.8, "highest_NQR_line_MHz": 11.6}, "In3": {"Vzz_1e21_V_per_m2": -2.81, "asymmetry": 0.0, "isotope": "115In", "quadrupole_coupling_size_MHz": 52.5, "highest_NQR_line_MHz": 8.75}, "Sn1": {"Vzz_1e21_V_per_m2": -4.16, "asymmetry": 0.0}, "Sn2": {"Vzz_1e21_V_per_m2": -3.82, "asymmetry": 0.0}, "Bi": {"Vzz_1e21_V_per_m2": -25.2, "asymmetry": 0.0, "Vzz_axis": "along c", "isotope": "209Bi", "quadrupole_coupling_size_MHz": 257, "highest_NQR_line_MHz": 42.9}}}, "structure": {"cell": {"a": 3.554, "c": 21.617}, "sites": [["In", "1a", 0, 0, 0], ["In", "2g", 0, 0, 0.1969], ["In", "2g", 0, 0, 0.393], ["Sn", "2h", 0.5, 0.5, 0.0989], ["Sn", "2h", 0.5, 0.5, 0.2941], ["Bi", "1d", 0.5, 0.5, 0.5]], "relaxed_in": "r²SCAN", "starting_structure": "a calculated one from the Alexandria database"}, "ground_state": {"method": "r²SCAN", "program": "dft", "energy_above_hull_meV_per_atom": 130, "magnetic_order": "none"}, "notes_on_the_results": {"notes": ["By Löwdin's projections, Bi's p orbital along the axis of Vzz holds 1.05 electrons, and the two across it 0.97 each on average. These counts move charge from anions to cations, so they compare only between sites with like neighbours, and to about 0.03 electron. In our tests an imbalance of under 0.2 electron followed the gradient poorly.", "At In1, In2, In3, Sn1 and Sn2, a coarser mesh of k-points may change the gradient by up to a quarter, or by 0.04 × 10²¹ V/m² where it is small."]}, "run_times": {"this_property": ["r²SCAN single point with electric field gradients, 2 runs (10 atoms, 800 eV cutoff): 34 s (676 k-points) and 51 s (1,536 k-points) on 16 vCPUs (AMD EPYC).", "r²SCAN single point (10 atoms, 392 k-points): 34 s on 4 vCPUs (AMD EPYC).", "Together these used 25 vCPU-minutes."]}}